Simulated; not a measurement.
{"formula": "CrRh2", "space_group": "P6_3/mmc", "property": "altermagnetism and spin splitting", "method": {"name": "r²SCAN", "program": "dft", "known_error": "Its classing of a given order agreed with a second analysis for all 137 antiferromagnets in our tests, so it is as sure as the calculated order and structure."}, "notes": ["The remaining notes are on the crystal's structure and ground state.", "r²SCAN puts the magnetic metals Cr, Fe and Co too low in energy beside many of their compounds, so one that has been made can seem unstable, most of all where that element is among its competing phases.", "r²SCAN can give a metal moments that are too large, or that the real one lacks, and can choose the wrong order."], "caution": "The crystal's structure or ground state is in some doubt; see the notes after the results.", "values": {"is_altermagnet": false, "largest_spin_moment_within_a_sphere_μB": 2.45}, "structure": {"cell": {"a": 2.697, "c": 12.861}, "sites": [["Cr", "2b", 0, 0, 0.25], ["Rh", "4f", "1/3", "2/3", 0.0912]], "relaxed_in": "r²SCAN", "starting_structure": "a calculated one from the Alexandria database"}, "ground_state": {"method": "r²SCAN", "program": "dft", "energy_above_hull_meV_per_atom": 66, "magnetic_order": "antiferromagnetic"}, "notes_on_the_results": {"notes": ["In the calculated order, spins are opposed in 2/3 of the Cr–Cr pairs at 2.70 Å. The real crystal's pattern can be another.", "It isn't an altermagnet, since a translation takes one spin's atoms to the other's, which makes the two spins' bands the same at every k-point. None of the orders that were searched is one.", "The remaining notes are on the crystal's structure and ground state.", "Another structure of this formula, one from Alexandria in space group Pnma, lies 14 meV per atom below the crystal.", "In its magnetic order, a distortion strains the crystal by up to 0.6% and shifts atoms by up to 0.02 Å, which is averaged out in the structure that is given."]}}